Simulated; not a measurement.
{"formula": "TiNbO4", "space_group": "C2/m", "property": "dielectric response", "method": {"name": "r²SCAN+U (U = 1.4 eV on Ti) finite displacements for the vibrations and the Born charges, by forces and Berry phases, and HSE06 perturbation theory for the electronic permittivity, at 0 K, in its magnetic order and averaged over that order's domains", "program": "dft", "known_error": "In our tests of this method on magnetic insulators in which HSE06 gave a value, most of them with a U, the electronic permittivity was typically 5% from the measured one (12 crystals, whose mean errors reached 10%), and the static one typically 7% (15, many measured at room temperature, whose mean errors reached 21%)."}, "notes": ["Perturbation theory here doesn't take r²SCAN with spin, so the electronic permittivity is HSE06's, on the same structure.", "The indices and the reflectance, at normal incidence, hold well below the gap and above the vibrations, and the polarisability is by Clausius and Mossotti's relation. A single permittivity is a mean over directions, and the single index and the reflectance follow from the mean electronic permittivity. The principal indices are listed lowest first, and the birefringence is their spread.", "Tensors have x along a and y in the plane of a and b, and a Born tensor is that of the atom at its site's listed position, with a row for each direction of the field. An element's sites are numbered in the structure's order.", "The listed frequencies are harmonic, at Γ and transverse, with each degenerate set given once. Stability away from Γ wasn't calculated.", "The remaining notes are on the crystal's structure and ground state.", "r²SCAN+U can choose the wrong magnetic order, or give one to a crystal that really has none.", "A U can give moments to a compound with one d electron that really has none, as it does the metal SrVO₃, and VO₂, whose ions really pair."], "caution": "Some of these results are doubtful; see the notes after them.", "values": {"static_permittivity": 19.9, "electronic_permittivity": 5.19, "ionic_permittivity": 14.7, "refractive_index": 2.28, "principal_refractive_indices": [2.16, 2.28, 2.39], "birefringence": 0.23, "reflectance_below_the_gap": 0.152, "electronic_polarisability_Å3_per_formula_unit": 11.0, "static_permittivity_tensor": [[15.9, 0, -2.9], [0, 23.9, 0], [-2.9, 0, 19.8]], "electronic_permittivity_tensor": [[5.52, 0, -0.25], [0, 4.66, 0], [-0.25, 0, 5.39]], "born_charges_e": [{"site": "Ti", "mean": 4.0, "tensor": [[4.13, 0, -0.37], [0, 3.22, 0], [-0.68, 0, 4.66]]}, {"site": "Nb", "mean": 6.41, "tensor": [[6.19, 0, 0.44], [0, 7.15, 0], [0.2, 0, 5.9]]}, {"site": "O1", "mean": -2.66, "tensor": [[-4.14, 0, -0.29], [0, -1.01, 0], [-0.22, 0, -2.82]]}, {"site": "O2", "mean": -2.01, "tensor": [[-0.87, 0, -0.03], [0, -1.02, 0], [0.08, 0, -4.15]]}, {"site": "O3", "mean": -2.84, "tensor": [[-2.77, 0, 0.21], [0, -3.23, 0], [0.52, 0, -2.54]]}, {"site": "O4", "mean": -2.9, "tensor": [[-2.54, 0, 0.05], [0, -5.12, 0], [0.1, 0, -1.05]]}], "infrared_active_frequencies_cm-1": [153, 213, 247, 250, 274, 299, 314, 349, 390, 434, 472, 473, 588, 716, 823], "permittivity_that_each_adds": [3.09, 0.57, 0.06, 2.21, 1.02, 0.99, 0.05, 1.58, 0.73, 1.28, 0.32, 2.18, 0.06, 0.34, 0.2], "other_optical_frequencies_cm-1": [95, 133, 149, 186, 202, 246, 249, 274, 347, 362, 378, 423, 451, 465, 486, 617, 663, 795], "highest_polar_longitudinal_frequency_cm-1": 897}, "structure": {"cell": {"a": 12.516, "b": 3.92, "c": 6.696, "beta": 106.3}, "sites": [["Ti", "4i", 0.202, 0, 0.3055], ["Nb", "4i", 0.1031, 0, 0.7236], ["O", "4i", 0.0536, 0, 0.362], ["O", "4i", 0.1375, 0, 0.0056], ["O", "4i", 0.2524, 0, 0.6403], ["O", "4i", 0.3688, 0, 0.3023]], "relaxed_in": "r²SCAN+U (U = 1.4 eV on Ti)", "starting_structure": "a calculated one from the Alexandria database"}, "ground_state": {"method": "r²SCAN+U", "program": "dft", "energy_above_hull_meV_per_atom": 0, "magnetic_order": "antiferromagnetic"}, "notes_on_the_results": {"notes": ["Of the 14.7 that the ions add to the mean permittivity, 3.09 comes from the vibration at 153 cm⁻¹ (kinetic energy 49% Nb, 39% Ti and 12% O), 2.21 from that at 250 cm⁻¹ (78% O and 20% Ti) and 2.18 from that at 473 cm⁻¹ (81% O and 17% Ti). The polar vibrations' mean frequency, weighted by what each adds and taken over inverse squares, is 246 cm⁻¹.", "The lowest optical vibration's kinetic energy is 89% Nb, and the highest one's 95% O.", "Where the gap without exact exchange is narrow or closed, as it is here, HSE06's electronic permittivity can be far off.", "The structure's symmetry forbids piezoelectricity.", "For comparison, the crystal was relaxed again and calculated wholly in PBEsol, with a U of 4 eV on Ti. Its volume there is 0.4% larger. Its gap on the k-mesh is then 1.57 eV. That gives a mean electronic permittivity of 5.28 and a static one of 20.2, with the lowest vibration at 89 cm⁻¹. That relaxation, and any run in PBEsol with phonons or Berry phases, count in this record's times, but not in its values."]}, "run_times": {"this_property": ["r²SCAN+U finite-difference Γ-point phonons with their ground state (24 atoms, 80 k-points, spin-polarised): 36 min on 16 vCPUs (Intel Xeon).", "r²SCAN+U single point with Berry-phase polarisation, 37 runs (24 atoms, 180 k-points, spin-polarised): 58 s to 3.8 min each on 16 vCPUs, summing to 78 min.", "HSE06 single point (24 atoms, 36 k-points, spin-polarised): 8.0 min on 16 vCPUs (AMD EPYC).", "HSE06 DFPT permittivity and Born charges with their ground state (24 atoms, 36 k-points, further k-points of its own for the field's response, spin-polarised): 16 min on 32 vCPUs (Intel Xeon).", "PBEsol+U single point, 3 runs (24 atoms, spin-polarised): from 9 s (36 k-points) to 25 s (140 k-points) on 16 vCPUs (AMD EPYC), summing to 45 s.", "PBEsol+U single point, 2 runs (24 atoms, 18 k-points, spin-polarised, light settings): 12 to 14 s each on 4 vCPUs (AMD EPYC).", "PBEsol+U search for the lowest filling of the orbitals, 2 runs (24 atoms, 12 k-points, spin-polarised, light settings): 10 s to 2.1 min each on 4 vCPUs (AMD EPYC).", "PBEsol+U relaxation (24 atoms, 36 k-points, spin-polarised, 7 steps): 20 s on 16 vCPUs (AMD EPYC).", "PBEsol+U single point with band energies, 2 runs (24 atoms, 140 k-points, spin-polarised): 30 s (bands at 31 k-points) and 42 s (bands at 102 k-points) on 16 vCPUs (AMD EPYC).", "PBEsol+U DFPT Γ-point phonons, permittivity and Born charges with their ground state (24 atoms, 48 k-points, further k-points of its own for the field's response, spin-polarised): 3.3 min on 16 vCPUs (AMD EPYC).", "Together these used 43 vCPU-hours."]}}